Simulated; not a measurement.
{"formula": "ScAu5", "space_group": "C2/m", "property": "relaxed structure and formation energy", "method": {"name": "r²SCAN", "program": "dft", "known_error": "On alloys and other crystals with few anions or none in our tests, it missed measured formation enthalpies by 0.05 eV per atom and volumes by 1.5% on average. Its competing phases and elements may have used any of our builds. Put on one zero, their energies agreed within 0.13 meV per atom in nine of ten, but about one magnetic run in fifty ended in another state."}, "notes": ["A learned potential took the relaxation's first steps, and DFT finished it. No distortion of lower symmetry was looked for, except any that an order of spins or orbitals brings, so the crystal may be unstable against one.", "The values with spin–orbit coupling rest on a further run, with no atom moved. All the others leave it out.", "The hull is built from a list of measured and predicted phases of these elements, in the same method. Most of those were relaxed by a learned potential and then loosely by DFT, which in a few left the potential's cell as it was.", "In our tests the cohesive energies of 22 transition metals missed by 0.4 eV per atom on average, and a compound carries its elements' errors in proportion.", "The states at the Fermi level are averaged over about 0.1 eV.", "A label such as Au1 counts that element's sites, in the structure's order.", "The formation energy is relative to hcp Sc (ferromagnetic in r²SCAN, unlike the real metal; the moments lower that metal by about 40 meV per Sc atom) and fcc Au.", "Our list of phases has no other structure of this formula, so none was compared."], "structure": {"cell": {"a": 9.285, "b": 4.053, "c": 5.957, "beta": 106.91}, "sites": [["Sc", "2a", 0, 0, 0], ["Au", "2c", 0, 0, 0.5], ["Au", "4i", 0.3322, 0, 0.1646], ["Au", "4i", 0.3402, 0, 0.6717]], "relaxed_in": "r²SCAN", "before_relaxation": {"source": "a calculated one from the Alexandria database", "space_group": "C2/m", "cell": {"a": 9.379, "b": 4.066, "c": 6.055, "beta": 106.94}, "sites": [["Sc", "2a", 0, 0, 0], ["Au", "2c", 0, 0, 0.5], ["Au", "4i", 0.3324, 0, 0.1633], ["Au", "4i", 0.3398, 0, 0.6713]]}}, "values": {"formation_energy_eV_per_atom": -0.422, "energy_above_hull_meV_per_atom": 63, "cohesive_energy_eV_per_atom": 3.95, "band_gap_eV": 0.0, "states_at_fermi_level_per_eV_per_atom": 0.38, "unenhanced_sommerfeld_coefficient_mJ_per_K2_per_mol_of_atoms": 0.89, "density_g_per_cm3": 15.95, "volume_Å3_per_atom": 17.87, "magnetic_order": "none", "formation_energy_with_spin_orbit_eV_per_atom": -0.432, "band_gap_with_spin_orbit_eV": 0.0, "states_at_fermi_level_with_spin_orbit_per_eV_per_atom": 0.39, "dimensions_of_bonding": 3, "is_polar": false, "nearest_neighbours_Å": {"Au–Au": 2.87, "Sc–Au": 2.9}, "neighbours": {"Sc": "12 Au at 2.90 to 2.98 Å [cuboctahedron]", "Au1": "10 Au (4 at 2.87, 4 at 2.95 and 2 at 3.02 Å) and 2 Sc at 2.98 Å [cuboctahedron]", "Au2": "3 Sc (2 at 2.90 and 1 at 2.95 Å) and 9 Au at 2.91 to 3.00 Å [cuboctahedron]", "Au3": "10 Au at 2.87 to 3.02 Å and 2 Sc at 2.91 Å [cuboctahedron]"}, "lowest_mixture_of_other_formulas": [{"formula": "ScAu4", "space_group": "I4/m", "share_of_atoms": 0.833, "formation_energy_eV_per_atom": -0.582, "structure_is_from": "the Materials Project"}, {"formula": "Au", "share_of_atoms": 0.167}], "energy_above_that_mixture_meV_per_atom": 63}, "notes_on_the_results": {"notes": ["The relaxed crystal is itself among the listed phases, one from Alexandria.", "No lower state came from starting with parallel or opposed spins."]}, "run_times": {"relaxation_and_ground_state": ["The learned potential PET-MAD, first guess at the structure, which DFT may not use (6 atoms): 16 s on 4 vCPUs (AMD EPYC).", "r²SCAN single point, 6 runs (6 atoms): from 10 s (96 k-points, spin-polarised) to 31 s (972 k-points) on 4 vCPUs (AMD EPYC), summing to 94 s.", "r²SCAN single point, 4 runs (12 atoms, 144 k-points, spin-polarised, light settings): 9 to 15 s each on 16 vCPUs (AMD EPYC), summing to 50 s.", "r²SCAN relaxation (6 atoms, 400 k-points, 6 steps): 13 s on 16 vCPUs (AMD EPYC).", "r²SCAN single point with band energies (6 atoms, 450 k-points, bands at 546 k-points): 16 s on 16 vCPUs (AMD EPYC).", "r²SCAN single point with density of states (6 atoms, 192 k-points, 1,536-point k-mesh for the density of states): 9 s on 16 vCPUs (AMD EPYC).", "r²SCAN+SOC single point with density of states (6 atoms, 192 k-points, 1,536-point k-mesh for the density of states): 30 s on 16 vCPUs (AMD EPYC).", "Together these used 39 vCPU-minutes."]}}